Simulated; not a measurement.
{"formula": "La3Pd4Sn7", "space_group": "C2/m", "property": "orbital make-up of the electronic states", "method": {"name": "r²SCAN, with Löwdin's projections of the states", "program": "our DFT code", "known_error": "In our tests on 61 crystals, our DFT code and VASP agreed within 0.05 eV on a centre and 1 point on a share nine times in ten, but another choice of orbitals often changes a share by 10 to 60% of itself, and typically moves a centre by 0.1 eV, or by 0.3 for an early metal's d and 0.7 for a metal's p."}, "notes": ["Our DFT code projects the states on free atoms' orbitals, made orthogonal by Löwdin's method, and our own script averages over energy, so counts and shares are approximate.", "A shell's centre is the mean energy of the middle 80% of its filled states, over all its element's atoms, and its marks are the means around their 10% and 90% points. Its count includes its share of the bonds, so a formally empty shell has one too.", "Energies are from the Fermi level, and states are counted down to −12 eV, or −17 for La 5d, Sn 5s and Sn 5p. A shell may have gaps between its marks, so its centre is a mean and needn't be a level. Weight in a distant band can pull a mark far out, and the centre too.", "Densities of states are of both spins, and are converged to about 5%, except beside narrow peaks and in dips. Those at the Fermi level are averaged over about 0.1 eV, so beside a steep edge they take in its tail.", "The rest of the states lies in shells that aren't named, such as most elements' outer s, or in no orbital, as between the atoms. Most metals' empty p shells aren't projected on, so their neighbours' counts and shares take in part of that weight.", "The d shell of La is wide enough to take in part of the neighbours' states, so its weight in the filled states and at the Fermi level can be too high.", "The f shell of La is empty in the free atom, so its count is mixed in from other states, and its weight in the filled states and at the Fermi level depends much on the projection.", "These states are calculated without spin–orbit coupling, which would split Sn 5p."], "values": {"filled_shells": {"La 5d": {"electrons_per_atom": 2.2, "centre_eV": -2.49, "lower_mark_eV": -7.2, "upper_mark_eV": -0.4}, "La 4f": {"electrons_per_atom": 0.2, "centre_eV": -1.63, "lower_mark_eV": -4.7, "upper_mark_eV": -0.2}, "Pd 4d": {"electrons_per_atom": 9.3, "centre_eV": -3.4, "lower_mark_eV": -4.6, "upper_mark_eV": -2.0}, "Sn 5s": {"electrons_per_atom": 1.4, "centre_eV": -7.43, "lower_mark_eV": -9.5, "upper_mark_eV": -2.3}, "Sn 5p": {"electrons_per_atom": 2.6, "centre_eV": -2.89, "lower_mark_eV": -6.3, "upper_mark_eV": -0.6}}, "states_at_the_fermi_level_per_eV_per_atom": 0.49, "mean_states_per_eV_per_atom_in_ranges_from_the_fermi_level": {"−1.5 to 0 eV": 0.52, "−0.3 to 0 eV": 0.49, "0 to 0.3 eV": 0.46, "0 to 1.5 eV": 0.45}, "shares_at_the_fermi_level_percent": {"Sn 5p": 39, "La 5d": 29, "Pd 4d": 13, "Sn 5s": 7, "La 4f": 5, "the rest": 7}, "states_at_the_fermi_level_per_eV_per_atom_of_its_element": {"La 5d": 0.65, "La 4f": 0.11, "Pd 4d": 0.23, "Sn 5s": 0.069, "Sn 5p": 0.38}}, "structure": {"cell": {"a": 17.259, "b": 4.587, "c": 10.263, "beta": 125.29}, "sites": [["La", "2a", 0, 0, 0], ["La", "4i", 0.3243, 0, 0.3233], ["Pd", "4i", 0.131, 0, 0.8666], ["Pd", "4i", 0.3476, 0, 0.7172], ["Sn", "2c", 0, 0, 0.5], ["Sn", "4i", 0.1678, 0, 0.4316], ["Sn", "4i", 0.3154, 0, 0.9447], ["Sn", "4i", 0.4922, 0, 0.2622]], "relaxed_in": "r²SCAN", "starting_structure": "a calculated one from the Alexandria database"}, "ground_state": {"method": "r²SCAN", "program": "our DFT code", "energy_above_hull_meV_per_atom": 31, "magnetic_order": "none"}, "notes_on_the_results": {"notes": ["Within 1.5 eV of the Fermi level the density of states, per eV and atom and averaged over about 0.1 eV, is highest (0.78) at the upper end of that range. Within 1.5 eV of the Fermi level it is lowest (0.33) at +0.95 eV."]}, "run_times": {"this_property": ["Our DFT code, r²SCAN single point with density of states (14 atoms, 9×9×9 k-mesh, 16×16×16 k-mesh for the density of states): 7.5 min on 16 vCPUs (Intel Xeon)."]}}